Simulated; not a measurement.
{"formula": "CsDyCdSe3", "space_group": "Cmcm", "property": "a U for most anions' p and metals' d shells, and the gap", "method": {"name": "ACBN0, starting from the crystal as relaxed in r²SCAN+rVV10", "program": "Octopus 16.4; Quantum ESPRESSO 7.5", "run_in": "PBEsol+U by ACBN0", "as_run": ["Octopus calculated a U, less its J, for each shell below, from its own orbitals and occupations by ACBN0, self-consistently in PBEsol, without spin or spin–orbit coupling and with no atom moved."], "by_quantity": ["band gap: PBEsol with ACBN0's U's"], "in_general": "ACBN0 gives most anions' p shells and most metals' filled or filling d shells a U, from their Hartree–Fock energy, self-consistently in PBEsol without spin–orbit coupling. Its orbitals aren't orthogonalised, which can change gaps by 1 eV. A magnet starts from its ground state's order, and its orbitals' states aren't searched. On 67 crystals, four magnetic, our tests missed measured gaps by 0.5 eV on average, and by up to 2.4. Octopus calculates the U's and the bands, and Quantum ESPRESSO checks the gap with the same U's. Our own scripts read the gaps from them.", "caveats": ["Our PAW files hold the 4f electrons of Dy in the core, as those of a trivalent ion, so its 4f moments and levels are left out unless a method treats that shell by name."]}, "notes": ["Octopus calculated a U, less its J, for each shell below, from its own orbitals and occupations by ACBN0, self-consistently in PBEsol, without spin or spin–orbit coupling and with no atom moved.", "The band edges were sought on the k-mesh, and at the ground state's own edges and nearest valleys.", "The 4f electrons of Dy are held in the core, so their levels are left out of the gap.", "The pseudopotential of Dy was made with PBE."], "values": {"band_gap_by_ACBN0_in_eV": 3.06, "mean_U_of_the_most_electronegative_anion's_p_shell_by_ACBN0_in_eV": 3.9}, "structure": {"cell": {"a": 4.239, "b": 15.825, "c": 11.058}, "sites": [["Cs", "4c", 0, 0.257, 0.25], ["Dy", "4a", 0, 0, 0], ["Cd", "4c", 0, 0.543, 0.25], ["Se", "4c", 0, 0.9407, 0.25], ["Se", "8f", 0, 0.3792, 0.5439]], "relaxed_in": "r²SCAN+rVV10", "starting_structure": "a measured one from the Crystallography Open Database"}, "notes_on_the_results": {"notes": ["Hubbard U: Cd 4d 13.46, Se1 4p 3.96 and Se2 4p 3.94 eV. No other shell gets one. A state counts towards a U by its share on that shell, so the U is smaller, often by half, where the shell's band mixes with another.", "Band gap: those U's give 3.06 eV (Quantum ESPRESSO, which checks it, gives 3.08 eV). It is direct. In plain PBEsol, on the same structure, the gap is 2.03 eV."]}, "run_times": {"this_calculation": ["Octopus, PBEsol ACBN0 self-consistent DFT+U ground state with a second run without U (12 atoms, 16 k-points, 26×48×66 real-space grid): 17 min on 16 vCPUs (AMD EPYC)."]}}